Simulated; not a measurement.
{"formula": "VNi14Ga", "space_group": "P4/mmm", "property": "Bader charges", "method": {"name": "r²SCAN, with Bader's analysis of the density", "program": "our DFT code", "known_error": "In our tests on over 100 crystals, our DFT code's and VASP's mean charges of an element differed by 0.01 e in the median, and by about 0.3 e at most, in perchlorates, where our DFT code's match a calculation with all the electrons."}, "notes": ["Sites are numbered by element in the order of the structure's list, and are given only where an element's atoms differ by 0.05 e or more.", "A Bader charge is not an oxidation state: in a salt it's usually smaller, and in an alloy it also counts how the atoms share the space.", "Our own script averages the atoms' charges, and gives any maximum of the density on a bond between two like atoms of a non-metal or metalloid to those atoms.", "Electrons between the atoms, as in an electride, count as an atom's unless the density has a maximum there.", "The remaining notes are on the crystal's structure and ground state.", "r²SCAN can give a metal moments that are too large, or that the real one lacks, and can choose the wrong order."], "values": {"mean_charges_e": {"V": 1.13, "Ni": -0.12, "Ga": 0.48}, "charges_of_unlike_sites_e": {"Ni1": 0.07, "Ni2": -0.03, "Ni3": -0.01, "Ni4": -0.26, "Ni5": -0.14}, "mean_basin_volumes_Å3": {"V": 9.1, "Ni": 10.9, "Ga": 10.7}}, "structure": {"cell": {"a": 4.962, "c": 6.991}, "sites": [["V", "1a", 0, 0, 0], ["Ni", "1b", 0, 0, 0.5], ["Ni", "1d", 0.5, 0.5, 0.5], ["Ni", "2e", 0, 0.5, 0.5], ["Ni", "2f", 0, 0.5, 0], ["Ni", "8r", 0.2484, 0.2484, 0.2528], ["Ga", "1c", 0.5, 0.5, 0]], "relaxed_in": "r²SCAN", "starting_structure": "a calculated one from the Alexandria database"}, "ground_state": {"method": "r²SCAN", "program": "our DFT code", "energy_above_hull_meV_per_atom": 40, "magnetic_order": "ferrimagnetic"}, "run_times": {"this_property": ["Our DFT code, r²SCAN single point with Bader charges (16 atoms, 1,210 k-points, spin-polarised): 4.4 min on 16 vCPUs (Intel Xeon)."]}}